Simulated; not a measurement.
{"formula": "Li2PaMoO6", "space_group": "P-1", "property": "orbital make-up of the electronic states", "method": {"name": "r²SCAN, with Löwdin's projections of the states", "program": "our DFT code", "known_error": "In our tests on 61 crystals, our DFT code and VASP agreed within 0.05 eV on a centre and 1 point on a share nine times in ten, but another choice of orbitals often changes a share by 10 to 60% of itself, and typically moves a centre by 0.1 eV, or by 0.3 for an early metal's d and 0.7 for a metal's p."}, "notes": ["Our DFT code projects the states on free atoms' orbitals, made orthogonal by Löwdin's method, and our own script averages over energy, so counts and shares are approximate.", "A shell's centre is the mean energy of the middle 80% of its filled states, over all its element's atoms, and its marks are the means around their 10% and 90% points. Its count includes its share of the bonds, so a formally empty shell has one too.", "What a shell has below the lowest energy that is counted, as in the 2s bands of N, O and F, is left out, so its count can be short.", "Energies are from the valence-band top, and states are counted down to −12 eV. A shell may have gaps between its marks, so its centre is a mean and needn't be a level. Weight in a distant band can pull a mark far out, and the centre too.", "In reality the 5f states of Pa are much changed by spin–orbit coupling and by correlation, which are left out, so their figures are only a rough guide.", "The shares of the highest filled and the lowest empty state are means over any states that are degenerate with them. Those within 0.3 eV can differ, since a flatter band nearby can outweigh that state.", "The rest of the states lies in shells that aren't named, such as most elements' outer s, or in no orbital, as between the atoms. Most metals' empty p shells aren't projected on, so their neighbours' counts and shares take in part of that weight.", "The d shell of Pa is wide enough to take in part of the neighbours' states, so its weight in the filled states can be too high.", "The remaining notes are on the crystal's structure and ground state.", "Few compounds of Pa have been made, so a missing competing phase is likelier than usual.", "r²SCAN can choose the wrong magnetic order, or give one to a crystal that really has none."], "caution": "The crystal's structure or ground state is in some doubt; see the notes after the results.", "values": {"filled_shells": {"Pa 6d": {"electrons_per_atom": 1.6, "centre_eV": -5.43, "lower_mark_eV": -6.9, "upper_mark_eV": -3.5}, "Pa 5f": {"electrons_per_atom": 1.5, "centre_eV": -3.98, "lower_mark_eV": -5.8, "upper_mark_eV": -2.2}, "Mo 4d": {"electrons_per_atom": 3.5, "centre_eV": -5.39, "lower_mark_eV": -7.0, "upper_mark_eV": -0.4}, "O 2p": {"electrons_per_atom": 4.8, "centre_eV": -4.42, "lower_mark_eV": -6.6, "upper_mark_eV": -2.9}}, "shares_within_0.3_eV_of_the_valence_band_top_percent": {"Mo 4d": 58, "O 2p": 27, "Pa 5f": 8, "Pa 6d": 3, "the rest": 3}, "shares_within_0.3_eV_of_the_conduction_band_bottom_percent": {"Mo 4d": 58, "O 2p": 20, "Pa 5f": 14, "Pa 6d": 4, "the rest": 3}, "shares_of_the_highest_filled_state_percent": {"Mo 4d": 58, "O 2p": 32, "Pa 5f": 5, "Pa 6d": 2, "the rest": 3}, "shares_of_the_lowest_empty_state_percent": {"Mo 4d": 51, "Pa 5f": 31, "O 2p": 15, "the rest": 2}, "other_spins_edge_below_the_valence_band_top_eV": 2.41, "other_spins_edge_above_the_conduction_band_bottom_eV": 0.34, "top_and_bottom_have_opposite_spins": false}, "structure": {"cell": {"a": 5.133, "b": 5.181, "c": 5.818, "alpha": 64.72, "beta": 64.15, "gamma": 60.55}, "sites": [["Li", "2i", 0.2119, 0.194, 0.3878], ["Pa", "1a", 0, 0, 0], ["Mo", "1h", 0.5, 0.5, 0.5], ["O", "2i", 0.1188, 0.7633, 0.723], ["O", "2i", 0.2633, 0.5885, 0.2823], ["O", "2i", 0.3901, 0.1289, 0.7267]], "relaxed_in": "r²SCAN", "starting_structure": "a calculated one from the Alexandria database"}, "ground_state": {"method": "r²SCAN", "program": "our DFT code", "energy_above_hull_meV_per_atom": 103, "magnetic_order": "ferromagnetic", "kind_of_order_is_decided_in_this_method": false}, "notes_on_the_results": {"notes": ["The remaining notes are on the crystal's structure and ground state.", "The magnetic order is undecided, since the lowest states are too close to rank with confidence.", "The gap depends on the order: in r²SCAN and on the same k-points, another state, with opposed spins and no net moment, has a gap that is 0.23 eV wider.", "Without a U, the gap in r²SCAN of a compound with moments on an open d shell can be several times too narrow."]}, "run_times": {"this_property": ["Our DFT code, r²SCAN single point with density of states (10 atoms, 294 k-points, 1,859-point k-mesh for the density of states, spin-polarised): 1.8 min on 16 vCPUs (Intel Xeon)."]}}